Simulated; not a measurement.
{"formula": "Sc2CuIn", "space_group": "P4/mmm", "property": "orbital make-up of the electronic states", "method": {"name": "r²SCAN, with Löwdin's projections of the states", "program": "our DFT code", "known_error": "In our tests on 61 crystals, our DFT code and VASP agreed within 0.05 eV on a centre and 1 point on a share nine times in ten, but another choice of orbitals often changes a share by 10 to 60% of itself, and typically moves a centre by 0.1 eV, or by 0.3 for an early metal's d and 0.7 for a metal's p."}, "notes": ["Our DFT code projects the states on free atoms' orbitals, made orthogonal by Löwdin's method, and our own script averages over energy, so counts and shares are approximate.", "A shell's centre is the mean energy of the middle 80% of its filled states, over all its element's atoms, and its marks are the means around their 10% and 90% points. Its count includes its share of the bonds, so a formally empty shell has one too.", "Energies are from the Fermi level, and states are counted down to −12 eV, or −17 for Sc 3d, In 5s and In 5p. A shell may have gaps between its marks, so its centre is a mean and needn't be a level. Weight in a distant band can pull a mark far out, and the centre too.", "Densities of states are of both spins, and are converged to about 5%, except beside narrow peaks and in dips. Those at the Fermi level are averaged over about 0.1 eV, so beside a steep edge they take in its tail.", "The rest of the states lies in shells that aren't named, such as most elements' outer s, or in no orbital, as between the atoms. Most metals' empty p shells aren't projected on, so their neighbours' counts and shares take in part of that weight.", "The d shell of Sc is wide enough to take in part of the neighbours' states, so its weight in the filled states and at the Fermi level can be too high.", "These states are calculated without spin–orbit coupling, which would split In 5p."], "caution": "The crystal's structure or ground state is in some doubt; see the notes after the results.", "structure": {"cell": {"a": 3.319, "c": 7.14}, "sites": [["Sc", "2g", 0, 0, 0.2177], ["Cu", "1c", 0.5, 0.5, 0], ["In", "1d", 0.5, 0.5, 0.5]], "relaxed_in": "r²SCAN", "starting_structure": "a calculated one from the Alexandria database"}, "values": {"filled_shells": {"Sc 3d": {"electrons_per_atom": 1.9, "centre_eV": -1.86, "lower_mark_eV": -4.4, "upper_mark_eV": -0.3}, "Cu 3d": {"electrons_per_atom": 9.7, "centre_eV": -3.38, "lower_mark_eV": -3.8, "upper_mark_eV": -2.8}, "In 5s": {"electrons_per_atom": 1.2, "centre_eV": -5.99, "lower_mark_eV": -8.1, "upper_mark_eV": -2.8}, "In 5p": {"electrons_per_atom": 2.6, "centre_eV": -2.57, "lower_mark_eV": -6.1, "upper_mark_eV": -0.7}}, "states_at_the_fermi_level_per_eV_per_atom": 0.63, "mean_states_per_eV_per_atom_in_ranges_from_the_fermi_level": {"−1.5 to 0 eV": 0.58, "−0.3 to 0 eV": 0.54, "0 to 0.3 eV": 0.86, "0 to 1.5 eV": 1.08}, "shares_at_the_fermi_level_percent": {"Sc 3d": 72, "In 5p": 10, "Cu 3d": 5, "In 5s": 1, "the rest": 11}, "states_at_the_fermi_level_per_eV_per_atom_of_its_element": {"Sc 3d": 0.91, "Cu 3d": 0.13, "In 5s": 0.019, "In 5p": 0.26}}, "ground_state": {"method": "r²SCAN", "program": "our DFT code", "energy_above_hull_meV_per_atom": 27, "magnetic_order": "none"}, "notes_on_the_results": {"notes": ["Within 1.5 eV of the Fermi level the density of states, per eV and atom and averaged over about 0.1 eV, is highest (1.90) at +1.35 eV. Within 1.5 eV of the Fermi level it is lowest (0.44) at −0.45 eV.", "The remaining notes are on the crystal's structure and ground state.", "Learned potentials relaxed some other structures of this formula and put them higher, and DFT didn't calculate them, so one may still be lower."]}, "run_times": {"this_property": ["Our DFT code, r²SCAN single point with density of states (4 atoms, 605 k-points, 3,600-point k-mesh for the density of states): 16 s on 4 vCPUs (AMD EPYC)."]}}